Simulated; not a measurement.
{"title": "A matched pair for the selective deposition of Mo: MoCl₅, with SiMe₂(NMe₂)₂ as the inhibitor, on Mo(110) and on SiO₂", "precursor": "MoCl₅ [molybdenum pentachloride]", "inhibitor": "SiMe₂(NMe₂)₂ [bis(dimethylamino)dimethylsilane]", "co-reactant": "H₂ [hydrogen]", "series": ["Selective deposition: MoCl₅ [molybdenum pentachloride], after SiMe₂(NMe₂)₂ [bis(dimethylamino)dimethylsilane], on two surfaces. The first is each member in turn, and the second is amorphous SiO₂ with 4.1 OH per nm²", "Selective deposition: each precursor, after SiMe₂(NMe₂)₂ [bis(dimethylamino)dimethylsilane], on two surfaces. The first is bare Mo(110), and the second is amorphous SiO₂ with 4.1 OH per nm²", "Selective deposition: MoCl₅ [molybdenum pentachloride], after each inhibitor, on two surfaces. The first is bare Mo(110), and the second is amorphous SiO₂ with 4.1 OH per nm²", "Selective deposition: MoCl₅ [molybdenum pentachloride], after SiMe₂(NMe₂)₂ [bis(dimethylamino)dimethylsilane], on two surfaces. The first is bare Mo(110), and the second is each member in turn"], "method": "Plane-wave PAW DFT, on periodic slabs. Learned potentials quenched any glass and proposed the poses and paths, and r²SCAN+rVV10 refined the lowest, so it gives the structures, bond lengths and charges. The other functionals' energies are single points on those structures, with hybrids only where the slab has a gap. A lower pose or path may exist, and only a few sorts of first reaction were searched. On a layer those were up to three sorts at what is left of the surface, and one attack on the inhibitor.", "known_errors": "Such calculations failed our test of whether they predict a measured selectivity. A kinetic rule, which we fixed beforehand, turned their energies into a call of growth on one surface, on the other, or with no selectivity. It was right for 22 of 50 published cases (44%), where always saying “no selectivity” is right for 25. Of the 25 selective cases it got 6 and had 3 backwards, and it called 9 of the other 25 selective. Where all the functionals agreed it was right for 19 of 38. On 24 further cases it got 11, as does that same guess. This tests the slabs, the energies and that rule together, and says nothing of any one energy's accuracy. The simpler comparisons of rates that are given here weren't tested themselves, and neither they nor the methods' agreement should be read as a forecast of whether or where a film grows. Each surface is one small, ideal patch, which is taken to stay as it is. A rate is that of the most reactive site that was found, however scarce, so a face with few such sites can seem as reactive as one with many. Steps, grain boundaries, dirt, later reactions, the precursor's decomposition in the gas and the growth of nuclei are left out, so a ratio of first steps' rates isn't a film's selectivity. This method's transition states missed our check against measurements: r²SCAN+rVV10 put 18 of 19, mostly of small molecules on silicon and metals, lower against the gas than experiments do, and was off by 0.38 eV on average (76% of their mean size, or 3.7 decades in a rate at 250 °C), and rev-vdW-DF2 by 0.30 eV (59%). A second check judged r²SCAN+rVV10's mean errors by pass marks that we fixed beforehand. Its measurements are mostly of small molecules, and its desorptions mostly of weakly bound ones, near 200 K. The 55 free-energy barriers to desorption from metals were 22% off, mostly too high, which passes, but is no better than guessing one value for all (rev-vdW-DF2 was 30% off, mostly too low, and misses). Without Au and Ag r²SCAN+rVV10's error is 32%, which would miss. The 31 on bare oxides and graphite were 18% off, which passes (rev-vdW-DF2 was 29% off, and misses). The 20 prefactors of desorption were 1.5 decades off, mostly too high, which only just passes, but is no better than guessing one value for all. The 16 free-energy barriers to a first reaction on metals were 26% off, mostly too low, which misses (rev-vdW-DF2 was 26% off, mostly too low, and misses). The 14 free-energy barriers to a layer's decomposition on metals were 51% off, mostly too high, which misses, and is no better than guessing one value for all (rev-vdW-DF2 was 50% off, and misses). The worst was four times too high, in a perfect layer that left its fragments no free site, and 3 more layers gave no value. The 10 chances that a precursor reacts at a collision were 4.2 decades off, too high in 8, which misses, and is no better than guessing one value for all (rev-vdW-DF2 was 4.0 decades off, too high in 8, and misses). About half of those references are our estimates from the dose that saturates a face, whereas the calculation is for its best site. The 12 chances that H₂ or CH₄ reacts at a collision with a metal were 1.6 decades off, too high in 12, which passes (rev-vdW-DF2 was 1.0 decades off, too high in 10, and passes). The 43 full layers' densities were 27% off, which misses. On metals the outcome was right for 42 of 43 molecules that react on heating, and 18 of 27 that leave whole, which misses. Another 5 of its slowest cases hadn't ended. No rate was checked for a precursor of Mo, Ru or Hf, on a native oxide, or for any precursor on a layer. The SiO₂ slab isn't in its lowest form. The values here count from the slab as it was prepared, unless they say otherwise.", "definitions": "Energies are electronic ones, in eV, with no zero-point term. A binding energy, a top and a reaction energy count from the surface and the molecule apart, and are negative where they lie lower. A reaction's top is its highest saddle, or what stands in for one, and its products may lie higher still. Its barrier is that top above the whole molecule's bound state, as it's given. No barrier was searched between that state and the gas or a path's start, so the desorption barrier is taken as the binding's size. A reaction's values are those of the site where its path was followed, and its product may lie lower at another. A table of the fastest reaction's rates takes each method's own fastest at each temperature. But on a layer each reaction's way in from the gas was followed too, and gives the top where it's the harder step. A layer's loss counts from the intact layer, with any co-reactant apart. It's that of one of the better-held molecules, so a weaker one may go sooner, and the last ones later. A method that has no value for it is given r²SCAN+rVV10's in the fates. Those and the uptakes are a freshly dosed layer's, before any co-reactant. A star marks what is bound to the surface, and ·H a molecule or ligand that has taken up a hydrogen.", "rates": {"about": "Rates are by transition-state theory, from each named method's energies on r²SCAN+rVV10's structures, with a value for each temperature. The spread is the range of the methods' logarithms. rev-vdW-DF2 and optB88-vdW are close kin, so their agreement shows little. Gases are ideal, with their translation, rigid rotation, symmetry number and spin. Calculated vibrations are r²SCAN+rVV10's harmonic ones, of the whole molecule and of the surface's light atoms that it engages. A small imaginary one counts as real, and any under 50 cm⁻¹ is raised to that. Vibrations from the clean face are r²SCAN+rVV10's harmonic ones for the same sort of state without the inhibitor, so they leave out any entropy that crowding takes. Estimated vibrations come from a rule of ours, which turns a gas's rigid motions into soft vibrations and is fitted to calculated ones, so their prefactors are only typical ones. On 919 calculated states, most of them outside that fit, it misses the free energy's thermal part by 12% on average (about 13-fold in a rate at 280 °C), and by far more with bulky ligands, so it's shifted to match a like calculated state where there is one. Every site is taken to cover 0.2 nm², to match the calculated one, to ignore its neighbours and to trap each molecule that strikes it while it's empty. Desorption follows from that by detailed balance. “At once” marks a constant over kT/h, about 10¹³ s⁻¹, where this theory fails and no spread is given. A reaction's rate is how fast an unreacted site is converted for good, if that were its only reaction. A product can fall back until its by-product leaves, or until a further step uses it up, which is assumed to take a second. Only the time that a site spends unreacted is counted, so a rate can exceed that step's. A reaction with no barrier, whose product lies below the bound molecule, is taken straight from the gas, with no wait as that molecule, so its rate is an upper limit. A layer's group that leaves as a molecule counts as lost only once it's in the gas. An H atom that splits off an arriving molecule on a metal is assumed not to return. The rate includes the wait for a molecule, so it can't exceed the collisions, and methods that all reach that limit may still differ on the barrier. Tunnelling, other conformers and a weakly bound molecule's free gliding are left out, so the spread isn't the whole error. These are single steps on an ideal face, and not rates of growth.", "celsius": [250, 400, 550], "pressures_Pa": {"precursor": 10, "inhibitor": 100, "co-reactant": 100}}, "surfaces": {"Mo(110)": {"is": "bare Mo(110)", "work_function_eV": {"r²SCAN+rVV10": 4.74}}, "SiO₂": {"is": "amorphous SiO₂ with 4.1 OH per nm²", "note": "This is one patch of 1.5 nm² of one glass, whose sites differ from each other and from other patches'. It has strained small rings, and hollows about 5 Å deep.", "slab's_band_edges_from_the_vacuum_eV": {"r²SCAN+rVV10": {"highest_filled": -8.15, "lowest_empty": -1.93}, "HSE06-D3(BJ)": {"highest_filled": -9.09, "lowest_empty": -1.75}}}}, "precursor_on_the_clean_surfaces": {"Mo(110)": {"cell": "1.12 nm², 64 atoms before the gas, 3×3 k-points and 510 eV", "doubts": ["Some of these results are doubtful; see the notes after them."], "whole_molecule": {"held_by": "4 bonds between its Mo and the face's Mo and 8 bonds between its Cl and the face's Mo", "shortest_distances_Å": {"its Mo to the face's Mo": 2.58, "its Cl to the face's Mo": 2.41}, "its_most_stretched_bond": "Mo–Cl, by 16%", "bader_charge_of_the_bound_molecule_e": -1.8, "binding_energy_eV": {"r²SCAN+rVV10": -6.78, "rev-vdW-DF2": -6.31, "optB88-vdW": -6.23, "spread": "0.55 eV (8%)"}, "vibrations": "calculated", "desorption": {"log10_prefactor_per_second_at_400_C": 17.4, "log10_rate_constant_per_second": {"r²SCAN+rVV10": [-46.6, -32.3, -23.3], "rev-vdW-DF2": [-42.0, -28.8, -20.4], "optB88-vdW": [-41.3, -28.2, -19.9], "spread": [5.3, 4.1, 3.4]}}}, "fastest_reaction_by_r²SCAN+rVV10_at_400_C": {"equation": "MoCl₅ → MoCl₄* + Cl*", "doubts": ["Some of these results are doubtful; see the notes after them."], "sort": "scission of its Mo–Cl bond", "bader_charge_of_the_gas's_atoms_at_its_end_e": -2.19, "reaction_energy_eV": {"r²SCAN+rVV10": -7.56, "rev-vdW-DF2": -6.98, "optB88-vdW": -6.85, "spread": "0.71 eV (9%)"}, "vibrations": "calculated", "notes_on_the_results": {"doubts": ["No barrier was found on the path to its product, so its rate is an upper limit."]}}, "log10_rate_of_the_fastest_reaction_per_site_per_second": {"r²SCAN+rVV10": [4.1, 4.1, 4.0], "rev-vdW-DF2": [4.1, 4.1, 4.0], "optB88-vdW": [4.1, 4.1, 4.0], "spread": [0.0, 0.0, 0.0]}, "notes_on_the_results": {"doubts": ["The search for poses also met a reacted state (MoCl₅ → MoCl₃* + Cl* + Cl*) at about -7.7 eV in r²SCAN+rVV10, below the bound molecule and every product on the surface that is given. No path to it is given, so the molecule may be held more firmly than these values and rates suggest."]}}, "SiO₂": {"cell": "1.45 nm², 101 atoms before the gas, 1×1 k-points and 540 eV", "whole_molecule": {"held_by": "1 bond between its Mo and the face's O and 1 hydrogen bond between its Cl and the face's H", "shortest_distances_Å": {"its Mo to the face's O": 2.28, "its Cl to the face's H": 2.11}, "bader_charge_of_the_bound_molecule_e": -0.04, "binding_energy_eV": {"r²SCAN+rVV10": -1.08, "rev-vdW-DF2": -0.9, "optB88-vdW": -1.18, "HSE06-D3(BJ)": -1.15, "spread": "0.28 eV (26%)"}, "vibrations": "calculated", "desorption": {"log10_prefactor_per_second_at_400_C": 17.6, "log10_rate_constant_per_second": {"r²SCAN+rVV10": [8.3, 10.4, 11.7], "rev-vdW-DF2": [10.0, 11.7, 12.8], "optB88-vdW": [7.4, 9.7, 11.1], "HSE06-D3(BJ)": [7.6, 9.9, 11.3], "spread": [2.6, 2.0, 1.7]}}}, "fastest_reaction_by_r²SCAN+rVV10_at_400_C": {"equation": "O–H* + MoCl₅ → O–MoCl₄* + HCl", "doubts": ["Some of these results are doubtful; see the notes after them."], "sort": "exchange of its Cl with the face's O–H", "lengths_at_its_top_Å": {"O–H, parting": 1.83, "H–Cl, forming": 1.31, "Mo–O, forming": 1.96}, "barrier_eV": {"r²SCAN+rVV10": 0.66, "rev-vdW-DF2": 0.6, "optB88-vdW": 0.56, "HSE06-D3(BJ)": 0.64, "spread": "0.10 eV (15%)"}, "top_eV": {"r²SCAN+rVV10": -0.41, "rev-vdW-DF2": -0.31, "optB88-vdW": -0.62, "HSE06-D3(BJ)": -0.51, "spread": "0.31 eV (76%)"}, "reaction_energy_with_the_by_product_in_the_gas_eV": {"r²SCAN+rVV10": -0.2, "rev-vdW-DF2": -0.15, "optB88-vdW": -0.4, "HSE06-D3(BJ)": -0.35, "spread": "0.25 eV (125%)"}, "the_same_with_the_product_settled_to_a_lower_form_which_the_rates_do_not_use_eV": {"r²SCAN+rVV10": -0.67, "rev-vdW-DF2": -0.5, "optB88-vdW": -0.65, "HSE06-D3(BJ)": -0.72, "spread": "0.22 eV (33%)"}, "desorption_barrier_of_the_by_product_eV": {"r²SCAN+rVV10": 0.34, "rev-vdW-DF2": 0.31, "optB88-vdW": 0.4, "HSE06-D3(BJ)": 0.37, "spread": "0.09 eV (26%)"}, "vibrations": "calculated", "log10_prefactor_per_second_at_400_C": 13.3, "notes_on_the_results": {"doubts": ["Another proposed path, which might be lower, came to nothing in DFT."]}}, "log10_rate_of_the_fastest_reaction_per_site_per_second": {"r²SCAN+rVV10": [3.1, 2.3, 1.8], "rev-vdW-DF2": [2.2, 1.6, 1.2], "optB88-vdW": [4.1, 3.7, 3.1], "HSE06-D3(BJ)": [3.8, 3.0, 2.4], "spread": [1.9, 2.1, 1.9]}, "other_reactions": [{"equation": "MoCl₅ → MoCl₄* + Cl*", "no_result": "DFT followed it, but its top, its product or its rate was unsound, so its values are left out. As calculated it wasn't clearly faster than those that are given, though it might be."}]}}, "inhibitor_on_the_clean_surfaces": {"Mo(110)": {"cell": "1.12 nm², 64 atoms before the gas, 3×3 k-points and 510 eV", "doubts": ["Some of these results are doubtful; see the notes after them."], "whole_molecule": {"held_by": "2 bonds between its N and the face's Mo, 2 bonds between its Si and the face's Mo and 2 bonds between its C and the face's Mo", "shortest_distances_Å": {"its N to the face's Mo": 2.25, "its Si to the face's Mo": 2.76, "its C to the face's Mo": 2.63}, "its_most_stretched_bond": "Si–N, by 16%", "bader_charge_of_the_bound_molecule_e": -0.75, "binding_energy_eV": {"r²SCAN+rVV10": -1.84, "rev-vdW-DF2": -1.55, "optB88-vdW": -1.46, "spread": "0.38 eV (21%)"}, "vibrations": "calculated", "desorption": {"log10_prefactor_per_second_at_400_C": 21.1, "log10_rate_constant_per_second": {"r²SCAN+rVV10": [3.5, 7.4, 9.9], "rev-vdW-DF2": [6.2, 9.6, 11.7], "optB88-vdW": [7.1, 10.3, 12.2], "spread": [3.6, 2.9, 2.3]}}}, "fastest_reaction_by_r²SCAN+rVV10_at_400_C": {"equation": "SiMe₂(NMe₂)₂ → C₆H₁₇N₂Si* + H*, by C–H scission", "doubts": ["Some of these results are doubtful; see the notes after them."], "sort": "scission of one of its C–H bonds", "lengths_at_its_top_Å": {"C–H, parting": 1.44}, "bader_charge_of_the_gas's_atoms_at_its_end_e": -1.15, "barrier_eV": {"r²SCAN+rVV10": 0.31, "rev-vdW-DF2": 0.27, "optB88-vdW": 0.23, "spread": "0.08 eV (26%)"}, "top_eV": {"r²SCAN+rVV10": -1.53, "rev-vdW-DF2": -1.28, "optB88-vdW": -1.23, "spread": "0.30 eV (20%)"}, "reaction_energy_eV": {"r²SCAN+rVV10": -2.79, "rev-vdW-DF2": -2.43, "optB88-vdW": -2.37, "spread": "0.42 eV (15%)"}, "vibrations": "calculated and estimated", "log10_prefactor_per_second_at_400_C": 13.3, "notes_on_the_results": {"doubts": ["Its reaction energy is that of a lower form of the product, to which no way was calculated."]}}, "log10_rate_of_the_fastest_reaction_per_site_per_second": {"r²SCAN+rVV10": [5.3, 5.2, 5.2], "rev-vdW-DF2": [5.3, 5.2, 5.0], "optB88-vdW": [5.3, 5.2, 4.8], "spread": [0.0, 0.0, 0.4]}, "other_reactions": [{"equation": "SiMe₂(NMe₂)₂ → SiMe₂(NMe₂)* + NMe₂*", "doubts": ["Some of these results are doubtful; see the notes after them."], "r²SCAN+rVV10": {"top_eV": -1.74, "reaction_energy_eV": -2.49}, "notes_on_the_results": {"doubts": ["At 400 °C its product mostly falls back.", "On its path the molecule comes near its periodic image, so the values include that contact."]}}], "notes_on_the_results": {"doubts": ["The bound molecule comes within 3.0 Å of its periodic image, so its energy includes that contact."]}}, "SiO₂": {"cell": "1.45 nm², 101 atoms before the gas, 1×1 k-points and 540 eV", "whole_molecule": {"held_by": "2 hydrogen bonds between its N and the face's H", "shortest_distances_Å": {"its N to the face's H": 1.6}, "bader_charge_of_the_bound_molecule_e": 0.17, "binding_energy_eV": {"r²SCAN+rVV10": -1.3, "rev-vdW-DF2": -1.23, "optB88-vdW": -1.45, "HSE06-D3(BJ)": -1.28, "ωB97M-V": -1.21, "spread": "0.24 eV (18%)"}, "vibrations": "calculated", "desorption": {"log10_prefactor_per_second_at_400_C": 20.0, "log10_rate_constant_per_second": {"r²SCAN+rVV10": [8.5, 11.1, 12.7], "rev-vdW-DF2": [9.1, 11.5, 13.1], "optB88-vdW": [7.0, 9.9, 11.8], "HSE06-D3(BJ)": [8.6, 11.2, 12.8], "ωB97M-V": [9.3, 11.7, 13.2], "spread": [2.3, 1.8, 1.4]}}}, "fastest_reaction_by_r²SCAN+rVV10_at_400_C": {"equation": "O–H* + SiMe₂(NMe₂)₂ → O–SiMe₂(NMe₂)* + HNMe₂", "sort": "exchange of its NMe₂ with the face's O–H", "lengths_at_its_top_Å": {"O–H, parting": 1.95, "H–N, forming": 1.02, "Si–O, forming": 2.2}, "barrier_eV": {"r²SCAN+rVV10": 0.5, "rev-vdW-DF2": 0.55, "optB88-vdW": 0.45, "HSE06-D3(BJ)": 0.6, "ωB97M-V": 0.35, "spread": "0.25 eV (50%)"}, "top_eV": {"r²SCAN+rVV10": -0.8, "rev-vdW-DF2": -0.68, "optB88-vdW": -0.99, "HSE06-D3(BJ)": -0.69, "ωB97M-V": -0.86, "spread": "0.31 eV (39%)"}, "desorption_barrier_of_the_by_product_eV": {"r²SCAN+rVV10": 0.41, "rev-vdW-DF2": 0.37, "optB88-vdW": 0.54, "HSE06-D3(BJ)": 0.41, "ωB97M-V": 0.45, "spread": "0.17 eV (41%)"}, "vibrations": "calculated", "log10_prefactor_per_second_at_400_C": 11.3}, "log10_rate_of_the_fastest_reaction_per_site_per_second": {"r²SCAN+rVV10": [2.3, 1.0, 0.1], "rev-vdW-DF2": [1.2, 0.1, -0.6], "optB88-vdW": [4.1, 2.4, 1.3], "HSE06-D3(BJ)": [1.2, 0.1, -0.6], "ωB97M-V": [2.9, 1.4, 0.5], "spread": [2.9, 2.3, 1.9]}}}, "inhibitor_layers": {"Mo(110)": {"form": "a layer of SiC₆H₁₇N₂ from SiMe₂(NMe₂)₂, held by C–Mo and N–Mo bonds (SiMe₂(NMe₂)₂ → SiC₆H₁₇N₂* + ½ H₂)", "doubts": ["Some of these results are doubtful; see the notes after them."], "molecules_in_the_cell": 3, "molecules_per_nm2": 2.0, "height_Å": 5.6, "bonds_to_the_face": {"C–Mo": {"for_each_molecule": 2.3, "mean_Å": 2.39}, "N–Mo": {"for_each_molecule": 1.7, "mean_Å": 2.5}}, "share_of_the_face_hidden_from_above": 0.94, "widest_opening_from_above_Å": 1.3, "widest_opening_with_one_missing_Å": 5.2, "energy_of_adding_the_first_eV": {"r²SCAN+rVV10": -2.08, "rev-vdW-DF2": -1.85, "optB88-vdW": -1.8, "spread": "0.28 eV (13%)"}, "loss_by_heat": {"equation": "C₆H₁₇N₂Si* → CH₂* + C₅H₁₅N₂Si*", "doubts": ["Only the scission of one of each molecule's Si–C bonds was searched. Its other bonds may part far sooner.", "Some of these results are doubtful; see the notes after them."], "top_eV": {"r²SCAN+rVV10": 0.24, "rev-vdW-DF2": 0.2, "optB88-vdW": 0.29, "spread": "0.09 eV (37%)"}, "reaction_energy_eV": {"r²SCAN+rVV10": -0.36, "rev-vdW-DF2": -0.3, "optB88-vdW": -0.18, "spread": "0.18 eV (50%)"}, "vibrations": "calculated and estimated", "log10_rate_of_crossing_its_top_per_molecule_per_second": {"r²SCAN+rVV10": [10.7, 11.2, 11.5], "rev-vdW-DF2": [11.1, 11.5, 11.7], "optB88-vdW": [10.3, 10.9, 11.2], "spread": [0.8, 0.6, 0.5]}, "notes_on_the_results": {"doubts": ["By r²SCAN+rVV10 at 400 °C its product mostly falls back, so its rate of crossing is an upper limit on its decomposing by this path.", "In C₆H₁₇N₂Si* → CH₂* + C₅H₁₅N₂Si* nothing was followed to the gas. Its products lie where the path ended, which may be far above their lowest places. So the molecule may decompose nearly as fast as it crosses that top."]}}, "notes_on_the_results": {"doubts": ["The program warned of the cell with 4 molecules (density in vacuum)."]}}, "SiO₂": {"form": "a layer of SiC₄H₁₂N from SiMe₂(NMe₂)₂, held by Si–O bonds, in place of some of the face's H (SiMe₂(NMe₂)₂ + H* → SiC₄H₁₂N* + C₂H₇N)", "molecules_in_the_cell": 3, "molecules_per_nm2": 2.1, "height_Å": 3.8, "bonds_to_the_face": {"Si–O": {"for_each_molecule": 1.0, "mean_Å": 1.68}}, "share_of_the_face_hidden_from_above": 0.74, "widest_opening_from_above_Å": 4.0, "widest_opening_with_one_missing_Å": 6.1, "face's_protons_left_in_the_cell": {"O–H": 3}, "energy_of_adding_the_first_eV": {"r²SCAN+rVV10": -1.47, "rev-vdW-DF2": -1.4, "optB88-vdW": -1.56, "HSE06-D3(BJ)": -1.49, "ωB97M-V": -1.41, "spread": "0.16 eV (11%)"}, "loss_by_heat": {"equation": "C₄H₁₂NOSi* + H* → C₄H₁₃NOSi", "doubts": ["Some of these results are doubtful; see the notes after them."], "top_eV": {"r²SCAN+rVV10": 2.06, "rev-vdW-DF2": 1.89, "optB88-vdW": 1.96, "HSE06-D3(BJ)": 2.03, "ωB97M-V": 2.03, "spread": "0.17 eV (8%)"}, "reaction_energy_with_the_by_product_in_the_gas_eV": {"r²SCAN+rVV10": 2.52, "rev-vdW-DF2": 2.26, "optB88-vdW": 2.59, "HSE06-D3(BJ)": 2.54, "ωB97M-V": 2.56, "spread": "0.33 eV (13%)"}, "vibrations": "calculated", "log10_rate_per_molecule_per_second": {"r²SCAN+rVV10": [-6.6, -2.2, 0.6], "rev-vdW-DF2": [-4.9, -0.9, 1.7], "optB88-vdW": [-5.7, -1.5, 1.2], "HSE06-D3(BJ)": [-6.3, -2.0, 0.8], "ωB97M-V": [-6.3, -1.9, 0.8], "spread": [1.7, 1.3, 1.1]}, "notes_on_the_results": {"doubts": ["Another proposed path, which might be lower, came to nothing in DFT.", "A path with a saddle 0.22 eV lower was passed over, for its poorer product or its other stages.", "The layer is crowded, in that its weakest molecule gains 0.5 eV less than a lone one in r²SCAN+rVV10. Any one molecule's loss can relieve that, so a fast loss may only thin the layer."]}}, "loss_by_H₂": {"equation": "C₄H₁₂NSi* + H₂ → C₄H₁₃NSi + H*", "doubts": ["Some of these results are doubtful; see the notes after them."], "top_eV": {"r²SCAN+rVV10": 2.58, "rev-vdW-DF2": 2.46, "optB88-vdW": 2.59, "HSE06-D3(BJ)": 2.54, "ωB97M-V": 2.76, "spread": "0.30 eV (12%)"}, "reaction_energy_with_the_by_product_in_the_gas_eV": {"r²SCAN+rVV10": 1.38, "rev-vdW-DF2": 1.21, "optB88-vdW": 1.52, "HSE06-D3(BJ)": 1.34, "ωB97M-V": 1.49, "spread": "0.31 eV (22%)"}, "vibrations": "calculated", "log10_rate_per_molecule_per_second": {"r²SCAN+rVV10": [-21.8, -16.1, -12.6], "rev-vdW-DF2": [-20.7, -15.3, -11.9], "optB88-vdW": [-21.9, -16.3, -12.7], "HSE06-D3(BJ)": [-21.4, -15.9, -12.3], "ωB97M-V": [-23.6, -17.5, -13.7], "spread": [2.9, 2.2, 1.8]}, "notes_on_the_results": {"doubts": ["The layer is crowded, in that its weakest molecule gains 0.5 eV less than a lone one in r²SCAN+rVV10. Any one molecule's loss can relieve that, so a fast loss may only thin the layer."]}}}}, "precursor_on_a_full_layer": {"Mo(110)": {"note": "These take the layer as given, though r²SCAN+rVV10 doesn't show it to stay at 250 or 400 or 550 °C.", "cell": "1.54 nm², with 166 atoms in the slab and its layer, 2×2 k-points and a cutoff of 510 eV", "doubts": ["Some of these results are doubtful; see the notes after them."], "not_searched": ["No further reaction was searched, since in the learned potential the precursor reacts freely with the face itself."], "whole_molecule": {"held_by": "the charge that it has traded with the surface, with no bond or hydrogen bond, going by distances", "shortest_distances_Å": {"its Mo to an inhibitor's H": 2.69}, "height_of_its_Mo_above_the_undisturbed_layer's_highest_heavy_atom_Å": 1.2, "bader_charge_of_the_bound_molecule_e": -1.0, "binding_energy_eV": {"r²SCAN+rVV10": -2.78, "rev-vdW-DF2": -2.24, "optB88-vdW": -2.51, "spread": "0.54 eV (19%)"}, "vibrations": "estimated", "desorption": {"log10_prefactor_per_second_at_400_C": 16.8, "log10_rate_constant_per_second": {"r²SCAN+rVV10": [-8.6, -2.9, 0.7], "rev-vdW-DF2": [-3.3, 1.2, 4.0], "optB88-vdW": [-6.0, -0.8, 2.4], "spread": [5.3, 4.1, 3.3]}}}, "fastest_reaction_by_r²SCAN+rVV10_at_400_C": {"doubts": ["Its top is a structure with a sum of its reacting bonds' lengths held where, in DFT's own scan along that, the force on its spring changed sign.", "Some of these results are doubtful; see the notes after them."], "sort": "scission of its Mo–Cl bond", "lengths_at_its_top_Å": {"Mo–Cl, parting": 3.26}, "barrier_eV": "Its top lies below the bound state that is given.", "top_eV": {"r²SCAN+rVV10": -5.55, "rev-vdW-DF2": -4.98, "optB88-vdW": -5.07, "spread": "0.57 eV (10%)"}, "reaction_energy_eV": {"r²SCAN+rVV10": -6.41, "rev-vdW-DF2": -5.94, "optB88-vdW": -6.0, "spread": "0.47 eV (7%)"}, "vibrations": "from the clean face and estimated", "notes_on_the_results": {"doubts": ["A constrained structure stands in for its transition state, so its rate is rough.", "The search moved inhibitors by up to 2.6 Å across the face, and the energies include that. No barrier to those moves was calculated, so the layer may block more than this shows.", "Other bonds changed too, or an inhibitor was pushed up, and the energies include that."]}}, "log10_rate_of_the_fastest_reaction_per_site_per_second": {"r²SCAN+rVV10": [4.1, 4.1, 4.0], "rev-vdW-DF2": [4.1, 4.1, 4.0], "optB88-vdW": [4.1, 4.1, 4.0], "spread": [0.0, 0.0, 0.0]}, "other_reactions": [{"equation": "MoCl₅ → its products* (Mo–Cl parted)", "doubts": ["Some of these results are doubtful; see the notes after them."], "r²SCAN+rVV10": {"reaction_energy_eV": -5.72}, "notes_on_the_results": {"doubts": ["No barrier was found.", "That nothing hinders its way from the gas is the learned potential's finding alone.", "The search moved inhibitors by up to 2.5 Å across the face, and the energies include that. No barrier to those moves was calculated, so the layer may block more than this shows."]}}], "notes_on_the_results": {"doubts": ["The bound precursor is partly or wholly an ion, with no bond to the face or the layer. Such ions repel, so this binding holds only for about one to a cell, and doesn't show that they would fill the sites. No hybrid checked that transfer of charge, which semilocal functionals tend to overstate."]}}, "SiO₂": {"note": "These take the layer as given, though r²SCAN+rVV10 doesn't show it to stay at 550 °C.", "cell": "1.45 nm², with 152 atoms in the slab and its layer, 1×1 k-points and a cutoff of 540 eV", "not_searched": ["The clean face's reaction MoCl₅ → MoCl₄* + Cl* wasn't searched here."], "whole_molecule": {"held_by": "bonding of its Mo to an inhibitor's N", "shortest_distances_Å": {"its Mo to an inhibitor's N": 2.49}, "height_of_its_Mo_above_the_undisturbed_layer's_highest_heavy_atom_Å": 2.3, "bader_charge_of_the_bound_molecule_e": -0.22, "binding_energy_eV": {"r²SCAN+rVV10": -0.99, "rev-vdW-DF2": -0.85, "optB88-vdW": -1.03, "HSE06-D3(BJ)": -0.94, "spread": "0.18 eV (18%)"}, "vibrations": "estimated", "desorption": {"log10_prefactor_per_second_at_400_C": 18.2, "log10_rate_constant_per_second": {"r²SCAN+rVV10": [8.9, 11.0, 12.3], "rev-vdW-DF2": [10.3, 12.1, 13.2], "optB88-vdW": [8.5, 10.7, 12.1], "HSE06-D3(BJ)": [9.5, 11.5, 12.7], "spread": [1.8, 1.4, 1.1]}}}, "fastest_reaction_by_r²SCAN+rVV10_at_400_C": {"equation": "O–H* + MoCl₅ → O–MoCl₄* + HCl", "sort": "exchange of its Cl with the face's O–H", "lengths_at_its_top_Å": {"O–H, parting": 1.29, "H–Cl, forming": 1.5, "Mo–O, forming": 1.99}, "barrier_eV": {"r²SCAN+rVV10": 1.15, "rev-vdW-DF2": 1.25, "optB88-vdW": 1.16, "HSE06-D3(BJ)": 1.3, "spread": "0.15 eV (13%)"}, "top_eV": {"r²SCAN+rVV10": 0.15, "rev-vdW-DF2": 0.4, "optB88-vdW": 0.13, "HSE06-D3(BJ)": 0.37, "spread": "0.27 eV (180%)"}, "desorption_barrier_of_the_by_product_eV": "The products lie under 0.1 eV higher apart than where the path ended, which may be a strained state.", "vibrations": "calculated and from the clean face and estimated", "log10_prefactor_per_second_at_400_C": 13.2}, "log10_rate_of_the_fastest_reaction_per_site_per_second": {"r²SCAN+rVV10": [-2.7, -2.4, -2.1], "rev-vdW-DF2": [-5.0, -4.2, -3.6], "optB88-vdW": [-2.4, -2.2, -2.0], "HSE06-D3(BJ)": [-4.7, -3.9, -3.4], "spread": [2.6, 2.0, 1.6]}, "other_reactions": [{"equation": "O–[C₄H₁₂NSi]* + MoCl₅ → O–MoCl₄* + [C₄H₁₂NSi]Cl, where the inhibitor's group is in square brackets", "r²SCAN+rVV10": {"top_eV": 1.5}}]}}, "precursor_on_a_layer_with_one_molecule_missing": {"Mo(110)": {"note": "These take the layer as given, though r²SCAN+rVV10 doesn't show it to stay at 250 or 400 or 550 °C.", "cell": "1.54 nm², with 140 atoms in the slab and its layer, 2×2 k-points and a cutoff of 510 eV", "doubts": ["Some of these results are doubtful; see the notes after them."], "not_searched": ["No further reaction was searched, since in the learned potential the precursor reacts freely with the face itself."], "whole_molecule": {"held_by": "bonding of its Mo to the face's Mo and bonding of its Cl to the face's Mo", "shortest_distances_Å": {"its Mo to the face's Mo": 2.57}, "height_of_its_Mo_above_the_undisturbed_layer's_highest_heavy_atom_Å": -2.6, "bader_charge_of_the_bound_molecule_e": -2.18, "binding_energy_eV": {"r²SCAN+rVV10": -6.86, "rev-vdW-DF2": -6.37, "optB88-vdW": -6.38, "spread": "0.49 eV (7%)"}, "vibrations": "estimated", "desorption": {"log10_prefactor_per_second_at_400_C": 18.1, "log10_rate_constant_per_second": {"r²SCAN+rVV10": [-46.7, -32.2, -23.1], "rev-vdW-DF2": [-42.0, -28.6, -20.1], "optB88-vdW": [-42.1, -28.6, -20.1], "spread": [4.7, 3.6, 3.0]}}}, "fastest_reaction_by_r²SCAN+rVV10_at_400_C": {"equation": "MoCl₅ → MoCl₄* + Cl*", "doubts": ["Some of these results are doubtful; see the notes after them."], "sort": "scission of its Mo–Cl bond", "reaction_energy_eV": {"r²SCAN+rVV10": -7.25, "rev-vdW-DF2": -6.67, "optB88-vdW": -6.66, "spread": "0.59 eV (8%)"}, "vibrations": "from the clean face and estimated", "notes_on_the_results": {"doubts": ["No barrier was found on the path to its product, so its rate is an upper limit.", "That nothing hinders its way from the gas is the learned potential's finding alone.", "Other bonds changed too, or an inhibitor was pushed up, and the energies include that."]}}, "log10_rate_of_the_fastest_reaction_per_site_per_second": {"r²SCAN+rVV10": [4.1, 4.1, 4.0], "rev-vdW-DF2": [4.1, 4.1, 4.0], "optB88-vdW": [4.1, 4.1, 4.0], "spread": [0.0, 0.0, 0.0]}, "other_reactions": [{"equation": "MoCl₅ → its products* (Mo–Cl parted)", "doubts": ["Some of these results are doubtful; see the notes after them."], "r²SCAN+rVV10": {"reaction_energy_eV": -7.25}, "notes_on_the_results": {"doubts": ["No barrier was found.", "That nothing hinders its way from the gas is the learned potential's finding alone."]}}], "notes_on_the_results": {"doubts": ["The search moved inhibitors by up to 2.3 Å across the face, and the energies include that. No barrier to those moves was calculated, so the layer may block more than this shows."]}}, "SiO₂": {"note": "These take the layer as given, though r²SCAN+rVV10 doesn't show it to stay at 550 °C.", "cell": "1.45 nm², with 135 atoms in the slab and its layer, 1×1 k-points and a cutoff of 540 eV", "not_searched": ["The clean face's reaction MoCl₅ → MoCl₄* + Cl* wasn't searched here."], "whole_molecule": {"held_by": "bonding of its Mo to an inhibitor's N", "shortest_distances_Å": {"its Mo to an inhibitor's N": 2.46}, "height_of_its_Mo_above_the_undisturbed_layer's_highest_heavy_atom_Å": 1.6, "bader_charge_of_the_bound_molecule_e": -0.17, "binding_energy_eV": {"r²SCAN+rVV10": -0.81, "rev-vdW-DF2": -0.68, "optB88-vdW": -0.85, "HSE06-D3(BJ)": -0.83, "spread": "0.17 eV (21%)"}, "vibrations": "estimated", "desorption": {"log10_prefactor_per_second_at_400_C": 17.6, "log10_rate_constant_per_second": {"r²SCAN+rVV10": [10.1, 11.8, 12.8], "rev-vdW-DF2": [11.3, 12.8, "at once"], "optB88-vdW": [9.7, 11.5, 12.6], "HSE06-D3(BJ)": [9.9, 11.7, 12.7], "spread": [1.6, 1.3, null]}}}, "fastest_reaction_by_r²SCAN+rVV10_at_400_C": {"equation": "O–H* + MoCl₅ → O–MoCl₄* + HCl", "sort": "exchange of its Cl with the face's O–H", "lengths_at_its_top_Å": {"O–H, parting": 1.42, "H–Cl, forming": 1.41, "Mo–O, forming": 2.04}, "barrier_eV": {"r²SCAN+rVV10": 0.82, "rev-vdW-DF2": 0.91, "optB88-vdW": 0.79, "HSE06-D3(BJ)": 0.88, "spread": "0.12 eV (15%)"}, "top_eV": {"r²SCAN+rVV10": 0.01, "rev-vdW-DF2": 0.23, "optB88-vdW": -0.06, "HSE06-D3(BJ)": 0.06, "spread": "0.29 eV"}, "reaction_energy_with_the_by_product_in_the_gas_eV": {"r²SCAN+rVV10": -0.09, "rev-vdW-DF2": 0.03, "optB88-vdW": -0.21, "HSE06-D3(BJ)": -0.17, "spread": "0.24 eV"}, "desorption_barrier_of_the_by_product_eV": {"r²SCAN+rVV10": 0.32, "rev-vdW-DF2": 0.3, "optB88-vdW": 0.38, "HSE06-D3(BJ)": 0.34, "spread": "0.08 eV (25%)"}, "vibrations": "calculated and from the clean face and estimated", "log10_prefactor_per_second_at_400_C": 13.2, "notes_on_the_results": {"doubts": ["The search met a form of the layer that lies 0.30 eV below the one that it was given, and its energies count from that."]}}, "log10_rate_of_the_fastest_reaction_per_site_per_second": {"r²SCAN+rVV10": [-0.7, -0.7, -0.6], "rev-vdW-DF2": [-2.8, -2.3, -2.0], "optB88-vdW": [0.1, -0.1, -0.2], "HSE06-D3(BJ)": [-1.1, -1.0, -0.9], "spread": [2.9, 2.2, 1.8]}, "other_reactions": [{"equation": "O–[C₄H₁₂NSi]* + MoCl₅ → O–MoCl₄* + [C₄H₁₂NSi]Cl, where the inhibitor's group is in square brackets", "r²SCAN+rVV10": {"top_eV": 1.42, "reaction_energy_with_the_by_product_in_the_gas_eV": 0.13}, "notes_on_the_results": {"doubts": ["The search met a form of the layer that lies 0.30 eV below the one that it was given, and its energies count from that."]}}], "notes_on_the_results": {"doubts": ["The search met a form of the layer that lies 0.30 eV below the one that it was given, and its energies count from that.", "The precursor binds less strongly here than on the full layer. That layer's pose was tried here too, less the missing molecule, and did worse than there."]}}}, "comparison": {"about": "These are calculated steps on ideal slabs, and no forecast of whether or where a film grows, even where the methods agree. A rule that we built on such steps called 22 of 50 published cases of selective deposition rightly (44%), where always saying “no selectivity” gets 25. What follows comes from the same states as the rates above. The precursor's uptake is how often an empty site gains it for at least a second. Where the bound molecule stays that long, every collision is assumed to count, less any that a calculated saddle before that state turns back. Otherwise it's the collisions times the chance of its likeliest reaction that leaves its central atom there. It has a range where a product can fall back or carry that atom off, or where the whole molecule, if it ignored its neighbours, would fill most sites but leaves within a second, as the further step that uses that state up takes a second or no time. Where r²SCAN+rVV10 has a by-product leave within that second, its calculated exit is the further step, and gives no range. By our own criterion the inhibitor stays where a lone molecule takes the layer's form within 100 s at 100 Pa, and then can't return to the gas within a second. A form that loses an H to a metal, or an acidic one to a bare metallic nitride's N or a metal's adsorbed O (whose hop to the metal is assumed), stays instead unless it's over 0.2 eV uphill in free energy, with that H adsorbed or gone as H₂ at 0.1 Pa, and always where we lack the H's energy. The layer is then taken to be complete, unless heat removes one of its molecules, or takes one over the top of a scission on a metal (other than a β hydrogen's), within a second, which may only thin it, and the precursor then has no rate. Nor has it where a form that wouldn't last crosses such a top, or loses one of two fragments other than H, sooner than it returns to the gas. Otherwise, where no form stays the surface is taken to be clean, though a few molecules may still break there, and where only another form does, whose layer wasn't calculated, the precursor has no rate. A layer is full by our own cut-off on what a further molecule gains, and a missing molecule's site is as it was before the inhibitor came. Further bonds, cross-links and reactions of a molecule's leftover ligands are left out, and only a few sorts of loss were searched. A form that has given off a by-product is assumed not to return, though on a hydroxylated oxide it might, by taking a neighbouring OH's proton.", "the_inhibitor's_fate": {"Mo(110)": {"note": "These leave out a possible way of decomposing, which wasn't searched.", "r²SCAN+rVV10": ["thins or decomposes", "thins or decomposes", "thins or decomposes"], "rev-vdW-DF2": ["thins or decomposes", "thins or decomposes", "thins or decomposes"], "optB88-vdW": ["thins or decomposes", "thins or decomposes", "thins or decomposes"]}, "SiO₂": {"r²SCAN+rVV10": ["stays", "stays", "thins or decomposes"], "rev-vdW-DF2": ["stays", "stays", "thins or decomposes"], "optB88-vdW": ["stays", "stays", "thins or decomposes"], "HSE06-D3(BJ)": ["stays", "stays", "thins or decomposes"], "ωB97M-V": ["stays", "stays", "thins or decomposes"]}}, "log10_of_the_precursor's_uptake_on_Mo(110)_over_that_on_SiO₂": {"without the inhibitor": {"r²SCAN+rVV10": [1.0, 1.8, 2.2], "rev-vdW-DF2": [2.0, 2.5, 2.8], "optB88-vdW": [0.0, 0.4, 1.0], "spread": [2.0, 2.1, 1.8]}}, "at_400_C": {"the inhibitor": "By r²SCAN+rVV10, on Mo(110) the inhibitor thins or decomposes, and on SiO₂ it stays. On Mo(110) heat breaks up a better-held molecule of the layer in very roughly 10^-11 s (C₆H₁₇N₂Si* → CH₂* + C₅H₁₅N₂Si*, -0.4 eV), though its fragments may rejoin. What that leaves can differ from the calculated gap. On SiO₂ heat removes a better-held molecule of the layer in very roughly 10^2 s (C₄H₁₂NOSi* + H* → C₄H₁₃NOSi, +2.5 eV), which may only thin it, as it's crowded. What that leaves can differ from the calculated gap. On SiO₂ one more molecule would still lower the free energy, by up to 0.5 eV, so a real layer may be denser, and may block better. On SiO₂ each of its molecules keeps a reactive group on its Si, whose further reactions are left out.", "without the inhibitor": "By r²SCAN+rVV10, on Mo(110) the precursor binds by 6.8 eV and stays, and is assumed to be taken up at every collision, which is an upper limit, as any barrier on its way in is left out. On SiO₂ the precursor is taken up by reacting (O–H* + MoCl₅ → O–MoCl₄* + HCl), at about 10^2 s⁻¹. On SiO₂ that reaction may have an easier way than the one that is given, so the rate may be too low. Its calculated uptake is at least tenfold faster on Mo(110) by r²SCAN+rVV10 and rev-vdW-DF2, but within tenfold on the two by optB88-vdW. It's over 1 s⁻¹ on both by all 3 methods."}}, "run_times": {"about": "Measured hours of all the calculations that this pair draws on, most of which other records share. A card is a GPU.", "programs": ["dft", "dft", "PET-MAD-S 1.6.0", "simple-dftd3 1.7"], "r²SCAN+rVV10": {"core_hours": 1442.4, "card_hours": 1.32}, "rev-vdW-DF2": {"core_hours": 102.41}, "optB88-vdW": {"core_hours": 108.25}, "HSE06-D3(BJ)": {"core_hours": 14.32, "card_hours": 0.23}, "ωB97M-V": {"core_hours": 26.1, "card_hours": 0.1}, "searches, and other runs": {"core_hours": 485.79, "card_hours": 0.17}}}